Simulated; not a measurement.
{"formula": "YCo4Sn12", "space_group": "Im-3", "property": "orbital make-up of the electronic states", "method": {"name": "r²SCAN, with Löwdin's projections of the states", "program": "our DFT code", "known_error": "In our tests on 61 crystals, our DFT code and VASP agreed within 0.05 eV on a centre and 1 point on a share nine times in ten, but another choice of orbitals often changes a share by 10 to 60% of itself, and typically moves a centre by 0.1 eV, or by 0.3 for an early metal's d and 0.7 for a metal's p."}, "notes": ["Our DFT code projects the states on free atoms' orbitals, made orthogonal by Löwdin's method, and our own script averages over energy, so counts and shares are approximate.", "A shell's centre is the mean energy of the middle 80% of its filled states, over all its element's atoms, and its marks are the means around their 10% and 90% points. Its count includes its share of the bonds, so a formally empty shell has one too.", "Energies are from the Fermi level, and states are counted down to −12 eV, or −17 for Y 4d, Sn 5s and Sn 5p. A shell may have gaps between its marks, so its centre is a mean and needn't be a level. Weight in a distant band can pull a mark far out, and the centre too.", "Densities of states are of both spins, and are converged to about 5%, except beside narrow peaks and in dips. Those at the Fermi level are averaged over about 0.1 eV, so beside a steep edge they take in its tail.", "The rest of the states lies in shells that aren't named, such as most elements' outer s, or in no orbital, as between the atoms. Most metals' empty p shells aren't projected on, so their neighbours' counts and shares take in part of that weight.", "The d shell of Y is wide enough to take in part of the neighbours' states, so its weight in the filled states and at the Fermi level can be too high.", "These states are calculated without spin–orbit coupling, which would split Sn 5p.", "The remaining notes are on the crystal's structure and ground state.", "r²SCAN puts the magnetic metals Cr, Fe and Co too low in energy beside many of their compounds, so one that has been made can seem unstable, most of all where that element is among its competing phases. r²SCAN puts grey tin, the reference for Sn, about 0.1 eV per atom too far below white tin, the metal (against the real difference in Mehl et al., arXiv:2010.07168). So a metal's formation energy can be about 0.1 eV too high for each Sn atom, as our fit to measured intermetallics also finds, with a wide scatter. That changes its energy above the hull only where elemental Sn is a competing phase.", "r²SCAN can give a metal moments that are too large, or that the real one lacks, and can choose the wrong order."], "caution": "The crystal's structure or ground state is in some doubt; see the notes after the results.", "structure": {"cell": {"a": 9.161}, "sites": [["Y", "2a", 0, 0, 0], ["Co", "8c", 0.25, 0.25, 0.25], ["Sn", "24g", 0, 0.1693, 0.331]], "relaxed_in": "r²SCAN", "starting_structure": "a calculated one from the Alexandria database"}, "values": {"filled_shells": {"Y 4d": {"electrons_per_atom": 2.2, "centre_eV": -2.36, "lower_mark_eV": -7.1, "upper_mark_eV": -0.5}, "Co 3d": {"electrons_per_atom": 8.0, "centre_eV": -1.67, "lower_mark_eV": -3.1, "upper_mark_eV": -0.6}, "Sn 5s": {"electrons_per_atom": 1.5, "centre_eV": -7.06, "lower_mark_eV": -9.7, "upper_mark_eV": -2.9}, "Sn 5p": {"electrons_per_atom": 2.5, "centre_eV": -2.97, "lower_mark_eV": -7.7, "upper_mark_eV": -0.6}}, "states_at_the_fermi_level_per_eV_per_atom": 0.53, "mean_states_per_eV_per_atom_in_ranges_from_the_fermi_level": {"−1.5 to 0 eV": 0.95, "−0.3 to 0 eV": 0.55, "0 to 0.3 eV": 0.6, "0 to 1.5 eV": 0.44}, "shares_at_the_fermi_level_percent": {"Co 3d": 44, "Sn 5p": 42, "Sn 5s": 7, "Y 4d": 3, "the rest": 4}, "states_at_the_fermi_level_per_eV_per_atom_of_its_element": {"Y 4d": 0.27, "Co 3d": 0.98, "Sn 5s": 0.052, "Sn 5p": 0.32}}, "ground_state": {"method": "r²SCAN", "program": "our DFT code", "energy_above_hull_meV_per_atom": 140, "magnetic_order": "antiferromagnetic", "kind_of_order_is_decided_in_this_method": false}, "notes_on_the_results": {"notes": ["Within 1.5 eV of the Fermi level the density of states, per eV and atom and averaged over about 0.1 eV, is highest (1.31) at the lower end of that range. Within 1.5 eV of the Fermi level it is lowest (0.11) at +1.10 eV.", "The remaining notes are on the crystal's structure and ground state.", "The magnetic order is undecided, since the lowest states are too close to rank with confidence."]}, "run_times": {"this_property": ["Our DFT code, r²SCAN single point with density of states (34 atoms, 4×4×4 k-mesh, 7×7×7 k-mesh for the density of states, spin-polarised): 2.5 min on 16 vCPUs (AMD EPYC)."]}}